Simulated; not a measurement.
{"formula": "Rb3AmP2S8", "space_group": "P2_1", "property": "magnetic ordering temperature, exchange couplings and magnons", "method": {"name": "r²SCAN+rVV10 fit to collinear orders' energies, with a classical Monte Carlo", "program": "The DFT code and UppASD 6.0.2", "known_error": "Our tests had too few crystals with such spins to give its error."}, "notes": ["These values belong to the calculated collinear order, which may well not be the real one, and another order would have others.", "The couplings are from the energies of collinear orders, with the relaxed crystal held. 12 runs were made, in cells of up to 56 atoms. The k-meshes have 12 to 24 points.", "The Curie–Weiss temperature is much rougher than an ordering temperature, and can have the wrong sign where couplings compete.", "With the same couplings, quantum spins S would have mean-field and Curie–Weiss temperatures (S + 1)/S times as large as these classical ones.", "The remaining notes are on the crystal's structure and ground state.", "Nearly all the compounds of Am from which the hull is built are copies of like elements' compounds, so a missing competing phase is likelier than usual.", "A partly filled 5f shell has several states in r²SCAN, and a calculation can end in one that is up to 0.1 eV per atom above the lowest, with another gap and another ranking of the magnetic orders. In our tests against measurement, r²SCAN bound trivalent americium too weakly, by about 0.8 eV for each Am atom, and tetravalent by 0.4. So it can make americium divalent where it really isn't.", "The ground state's moments on americium are the spins alone, without the orbital moments that spin–orbit coupling brings. In trivalent americium, the usual kind, the orbital moment cancels the spin, so americium may really have no moment.", "r²SCAN puts the filled 5f levels of americium too high and the empty ones too low, so the real gap may be much wider than r²SCAN's.", "r²SCAN+rVV10 can choose the wrong magnetic order, or give one to a crystal that really has none."], "caution": "Some of these results are doubtful; see the notes after them.", "structure": {"cell": {"a": 9.702, "b": 6.729, "c": 11.322, "beta": 89.63}, "sites": [["Rb", "2a", 0.0986, 0, 0.3464], ["Rb", "2a", 0.138, 0.5056, 0.0872], ["Rb", "2a", 0.341, 0.4934, 0.5686], ["Am", "2a", 0.3915, 0.9835, 0.8453], ["P", "2a", 0.1277, 0.0014, 0.6876], ["P", "2a", 0.404, 0.0222, 0.1624], ["S", "2a", 0.0571, 0.5055, 0.3914], ["S", "2a", 0.1462, 0.7564, 0.7957], ["S", "2a", 0.1578, 0.2468, 0.7921], ["S", "2a", 0.2302, 1.0089, 0.0631], ["S", "2a", 0.2997, 0.9898, 0.5819], ["S", "2a", 0.4, 0.2578, 0.2761], ["S", "2a", 0.4344, 0.575, 0.9509], ["S", "2a", 0.4214, 0.7654, 0.2577]], "relaxed_in": "r²SCAN+rVV10", "starting_structure": "a guess, made by putting other elements into another crystal's structure, with its cell estimated from like compounds, by learned potentials and a fit to DFT's volumes"}, "values": {"curie_temperature_K": null}, "ground_state": {"method": "r²SCAN+rVV10", "program": "dft", "energy_above_hull_meV_per_atom": 0, "magnetic_order": "ferromagnetic", "kind_of_order_is_decided_in_this_method": false}, "notes_on_the_results": {"notes": ["Because of the f moments of Am, none of the figures below is given as a value.", "They are fitted to E = −Σ J e·e over pairs of unit vectors, so a positive J favours parallel spins. There are 4 couplings, out to 9.0 Å, which take in those of longer bonds. The fit misses the energies by 0.01 meV per spin, where those energies span 5.1 meV per spin. The spins are Am 6.0 μB, by the orders' net moments. Spin–orbit coupling is left out, and the functional describes the f moments of Am badly, so what follows may be far from the truth.", "The chief couplings in meV, each with the first atom's number of such neighbours: Am–Am +2.34 (2 at 5.30 Å), +1.33 (2 at 6.73 Å), +0.07 (2 at 8.76 Å), −0.01 (2 at 9.00 Å).", "All of one atom's couplings add up to: Am +7.44 meV.", "Cooled in UppASD, the model ends in another collinear order, 0.03 meV per spin below this order. That gain is 0.7% of the cooled state's energy. In that state the Am–Am pairs at 9.00 Å that are parallel in this order have a mean cosine of −1.00.", "In a classical Monte Carlo (UppASD) the cooled state orders at 7.4 K, against 29 K in mean field. That state isn't the collinear order that was calculated. In one direction its order has next to no stiffness, since its layers or chains are hardly coupled or since couplings cancel, and a lone layer or chain of such spins never quite orders. So the Monte Carlo's figure is only an estimate: the temperature at which the order spreads across the finite sample that was simulated, or across one of its layers. Whether and where the real crystal orders would depend on its anisotropy and on quantum fluctuations, which are left out. The Curie–Weiss temperature is +29 K for these classical spins.", "The remaining notes are on the crystal's structure and ground state.", "The magnetic order is undecided, since the lowest states are too close to rank with confidence."]}, "run_times": {"this_property": ["r²SCAN+rVV10 single point, 12 runs (spin-polarised): from 89 s (28 atoms, 24 k-points) to 8.4 min (56 atoms, 16 k-points) on 16 vCPUs (Intel Xeon), summing to 54 min.", "UppASD, classical Heisenberg Monte Carlo temperature scan with the model's ground state (2 spins and 8 couplings per cell, supercells of some thousands of spins): 22 s on 16 vCPUs (Intel Xeon).", "Together these used 15 vCPU-hours."]}}